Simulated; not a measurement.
{"formula": "AgBi2SnSe5", "space_group": "Cmc2_1", "property": "Bader charges", "method": {"name": "r²SCAN+rVV10, with Bader's analysis of the density", "program": "our DFT code", "known_error": "In our tests on over 100 crystals, our DFT code's and VASP's mean charges of an element differed by 0.01 e in the median, and by about 0.3 e at most, in perchlorates, where our DFT code's match a calculation with all the electrons."}, "notes": ["Sites are numbered by element in the order of the structure's list, and are given only where an element's atoms differ by 0.05 e or more.", "A Bader charge is not an oxidation state: in a salt it's usually smaller, and in an alloy it also counts how the atoms share the space.", "Our own script averages the atoms' charges, and gives any maximum of the density on a bond between two like atoms of a non-metal or metalloid to those atoms.", "Electrons between the atoms, as in an electride, count as an atom's unless the density has a maximum there.", "The values leave out spin–orbit coupling.", "The remaining notes are on the crystal's structure and ground state.", "r²SCAN+rVV10 puts Cu's and Ag's filled d levels too high, so such a compound's gap is typically 0.6 to 1.1 eV too narrow, and can close."], "structure": {"cell": {"a": 4.003, "b": 17.381, "c": 13.986}, "sites": [["Ag", "4a", 0, 0.061, 0], ["Bi", "4a", 0, 0.3659, 0.1876], ["Bi", "4a", 0, 0.4243, 0.792], ["Sn", "4a", 0, 0.2635, 0.43], ["Se", "4a", 0, 0.0023, 0.665], ["Se", "4a", 0, 0.1094, 0.4337], ["Se", "4a", 0, 0.2168, 0.0573], ["Se", "4a", 0, 0.2362, 0.7651], ["Se", "4a", 0, 0.4305, 0.3746]], "relaxed_in": "r²SCAN+rVV10", "starting_structure": "a calculated one from the Alexandria database"}, "values": {"mean_charges_e": {"Ag": 0.35, "Bi": 1.1, "Sn": 1.07, "Se": -0.72}, "charges_of_unlike_sites_e": {"Se1": -0.76, "Se2": -0.74, "Se3": -0.72, "Se4": -0.75, "Se5": -0.67}, "mean_basin_volumes_Å3": {"Ag": 21.8, "Bi": 25.6, "Sn": 20.4, "Se": 30.0}}, "ground_state": {"method": "r²SCAN+rVV10", "program": "our DFT code", "energy_above_hull_meV_per_atom": 90, "magnetic_order": "none"}, "run_times": {"this_property": ["Our DFT code, r²SCAN+rVV10 single point with Bader charges (18 atoms, 180 k-points): 74 s on 16 vCPUs (Intel Xeon)."]}}